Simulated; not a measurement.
{"formula": "Ag2CdSiSeS3", "space_group": "Cm", "property": "vacancy", "of": {"defect": "Si vacancy", "charge": 0}, "method": {"name": "r²SCAN supercell, relaxed in a fixed cell", "program": "dft", "known_error": "In 25 pure metals the vacancy's energy was 0.3 eV from the measured one on average and up to 1.1 eV off, and five vacancies other than O's in compounds with a gap were 0.2 to 1.1 eV too low; no alloy or metallic compound was checked, and of magnetic compounds only two oxides, whose O vacancies were 0.3 and 0.9 eV too high."}, "notes": ["It is in a supercell of 64 atoms that repeats every 11.2 Å.", "In the compound the chemical potential of Si is at most its element's, and wherever it is lower, the vacancy costs less by as much.", "Only the neutral defect was calculated, though in a crystal with a gap a charged one may cost less.", "The remaining notes are on the crystal's structure and ground state.", "r²SCAN puts Cu's and Ag's filled d levels too high, so such a compound's gap is typically 0.6 to 1.1 eV too narrow, and can close."], "values": {"formation_energy_with_its_atom_put_in_its_element_eV": 4.77, "the_same_with_no_atom_moved_eV": 6.34, "element_as": "Si (space group Fd-3m)", "change_of_net_moment_muB": 0.0}, "structure": {"cell": {"a": 8.005, "b": 7.876, "c": 7.055, "beta": 124.02}, "sites": [["Ag", "4b", 0, 0.2284, 0], ["Cd", "2a", 0.4811, 0, 0.4862], ["Si", "2a", 0.9773, 0, 0.4823], ["Se", "2a", 0.321, 0, 0.7285], ["S", "2a", 0.8676, 0, 0.6972], ["S", "4b", 0.3756, 0.2827, 0.2621]], "relaxed_in": "r²SCAN", "starting_structure": "a calculated one from the Open Quantum Materials Database"}, "ground_state": {"method": "r²SCAN", "program": "dft", "energy_above_hull_meV_per_atom": 25, "magnetic_order": "none"}, "notes_on_the_results": {"notes": ["Relaxing moves the nearest atoms: 3 S by between 0.60 Å inwards and 0.51 Å outwards; 1 Se by 0.07 Å outwards. The distances that shorten by 0.4 Å or more, to under 3.6 Å, are 1 S–S from 3.42 to 2.07 Å, 1 Cd–S from 4.48 to 2.52 Å, 1 Ag–Ag from 4.02 to 2.94 Å, 1 Cd–Se from 4.54 to 2.70 Å, 1 Ag–Ag from 3.60 to 3.13 Å, 1 Ag–Cd from 4.14 to 3.24 Å and 5 more, which may include new bonds. Further out, 2 Ag and 2 Cd move by 0.7 to 2.3 Å.", "The crystal's gap in r²SCAN is 1.22 eV, and the vacancy leaves 2.0 empty states about 0.1 eV above the valence band.", "A learned potential (PET-OMat) gave DFT its first guess. It also pushed the atoms around this vacancy to look for other minima, and the lowest that it reached in that way led DFT to the form that counts. Such a search can miss a still lower one. Nine further starting structures for DFT had a new bond or two between the vacancy's anions, or one anion moved into the empty site. Those gave no clearly lower form. Also relaxed: the same site from a starting structure with an anion in the empty site, 0.02 eV higher (its largest move is Se's 1.77 Å, its shortest new contact is S–Se at 2.25 Å and its highest filled level lies about 0.4 eV above the valence band); the same site from a starting structure with an anion in the empty site, 0.14 eV higher (its largest move is S's 1.70 Å and its shortest new contact is S–S at 2.07 Å); the same site from a starting structure with an anion in the empty site, 0.29 eV higher (its largest move is S's 2.20 Å and its shortest new contact is S–S at 2.10 Å); the same site from a starting structure with bonded anions, 0.32 eV higher; the same site from a starting structure with bonded anions, 0.40 eV higher; the same site from a starting structure with bonded anions, 0.41 eV higher; the same site from a starting structure with bonded anions, 0.61 eV higher; the same site from its first guess, 0.67 eV higher; the same site from a starting structure with bonded anions, 0.72 eV higher."]}, "run_times": {"this_property": ["The learned potential PET-OMat, relaxations of a supercell with a vacancy (63 atoms, 1 defect position): 67 s on 16 vCPUs (AMD EPYC).", "r²SCAN relaxation in a fixed cell, 18 runs (9 k-points): from 67 s (63 atoms, 9 steps) to 3.6 min (63 atoms, spin-polarised, 9 steps) on 16 vCPUs (AMD EPYC), summing to 35 min.", "r²SCAN single point, 36 runs (63 atoms): from 33 s (9 k-points) to 1.8 min (9 k-points, spin-polarised) on 16 vCPUs (AMD EPYC), summing to 38 min.", "r²SCAN single point, 2 runs (8 atoms): 6 s (72 k-points) and 14 s (96 k-points) on 4 vCPUs (AMD EPYC).", "Together these used 20 vCPU-hours.", "Its runs, timed or not, include those on the perfect crystal, but not any shared ones behind its element's energy."]}}